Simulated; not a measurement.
{"series": "Responses to fields and strains: Al0.67Sc0.33N with 8 X on cation sites, in a cell of 48 formula units, as a film at 0% strain", "what_changes": "the element X", "about": "These values are gathered from the members' own records, and the series may have further members that aren't given here. A pair of members is compared in the methods that have both. The methods disagree on it if two put it in opposite orders, each by more than any stated margin, and it's otherwise too close to tell if one is within that margin. Signs are counted likewise. A percentage is null where the mean size is within the margin. Agreement between methods doesn't show that they're right.", "quantities": [{"quantity": "the wurtzite phase's static permittivity along c", "methods_and_checks": ["DFT, for one domain at 0 K, from structures that the learned potential PET-MAD proposed. Each functional has its own relaxations. Against measurements, the static permittivity of stress-free cells in r²SCAN+rVV10 had errors of −35 to +15% (9 values) in AlN and its alloys."], "members": [{"member": "B", "r²SCAN+rVV10": 16.51, "r²SCAN": 16.55, "PBEsol": 18.04, "LDA": 17.74}, {"member": "Y", "r²SCAN+rVV10": 15.77, "r²SCAN": 15.66, "PBEsol": 17.22, "LDA": 17.16}, {"member": "La", "r²SCAN+rVV10": 16.73, "r²SCAN": 16.84, "PBEsol": 17.82, "LDA": 17.5}, {"member": "Ga", "r²SCAN+rVV10": 13.05, "r²SCAN": 13.03, "PBEsol": 13.91, "LDA": 13.72}], "agreement": {"margin": 0.05, "all methods": {"on_each_member's_sign": {"agree": 4, "disagree": 0}, "on_each_pair's_order": {"agree": 5, "disagree": 1}}, "r²SCAN against r²SCAN+rVV10": {"on_each_member's_sign": {"agree": 4, "disagree": 0}, "on_each_pair's_order": {"agree": 6, "disagree": 0}, "mean_difference": 0.005, "mean_absolute_difference_as_percent_of_the_mean_size": 0.5, "mean_absolute_difference_in_changes_between_members_as_percent_of_their_mean_size": 6.1}, "PBEsol against r²SCAN+rVV10": {"on_each_member's_sign": {"agree": 4, "disagree": 0}, "on_each_pair's_order": {"agree": 5, "disagree": 1}, "mean_difference": 1.23, "mean_absolute_difference_as_percent_of_the_mean_size": 7.9, "mean_absolute_difference_in_changes_between_members_as_percent_of_their_mean_size": 20.1}, "LDA against r²SCAN+rVV10": {"on_each_member's_sign": {"agree": 4, "disagree": 0}, "on_each_pair's_order": {"agree": 5, "disagree": 1}, "mean_difference": 1.01, "mean_absolute_difference_as_percent_of_the_mean_size": 6.5, "mean_absolute_difference_in_changes_between_members_as_percent_of_their_mean_size": 22.2}}}, {"quantity": "the wurtzite phase's e33, in C/m²", "methods_and_checks": ["DFT, for one domain at 0 K, from structures that the learned potential PET-MAD proposed. Each functional has its own relaxations. Against measurements, the constants e of stress-free cells in r²SCAN+rVV10 had errors of −13 to +24% (14 values) in AlN and its alloys."], "members": [{"member": "B", "r²SCAN+rVV10": 2.5, "r²SCAN": 2.38, "PBEsol": 2.71, "LDA": 2.88}, {"member": "Y", "r²SCAN+rVV10": 2.94, "r²SCAN": 2.82, "PBEsol": 3.2, "LDA": 3.38}, {"member": "La", "r²SCAN+rVV10": 2.09, "r²SCAN": 2.02, "PBEsol": 2.26, "LDA": 2.36}, {"member": "Ga", "r²SCAN+rVV10": 2.34, "r²SCAN": 2.23, "PBEsol": 2.43, "LDA": 2.6}], "agreement": {"margin": 0.015, "all methods": {"on_each_member's_sign": {"agree": 4, "disagree": 0}, "on_each_pair's_order": {"agree": 6, "disagree": 0}}, "r²SCAN against r²SCAN+rVV10": {"on_each_member's_sign": {"agree": 4, "disagree": 0}, "on_each_pair's_order": {"agree": 6, "disagree": 0}, "mean_difference": -0.105, "mean_absolute_difference_as_percent_of_the_mean_size": 4.3, "mean_absolute_difference_in_changes_between_members_as_percent_of_their_mean_size": 5.9}, "PBEsol against r²SCAN+rVV10": {"on_each_member's_sign": {"agree": 4, "disagree": 0}, "on_each_pair's_order": {"agree": 6, "disagree": 0}, "mean_difference": 0.183, "mean_absolute_difference_as_percent_of_the_mean_size": 7.4, "mean_absolute_difference_in_changes_between_members_as_percent_of_their_mean_size": 20.3}, "LDA against r²SCAN+rVV10": {"on_each_member's_sign": {"agree": 4, "disagree": 0}, "on_each_pair's_order": {"agree": 6, "disagree": 0}, "mean_difference": 0.338, "mean_absolute_difference_as_percent_of_the_mean_size": 13.7, "mean_absolute_difference_in_changes_between_members_as_percent_of_their_mean_size": 24.0}}}, {"quantity": "the wurtzite phase's d33 with its plane clamped, in pm/V", "methods_and_checks": ["DFT, for one domain at 0 K, from structures that the learned potential PET-MAD proposed. Each functional has its own relaxations. Against measurements, the constants d of stress-free cells in r²SCAN+rVV10 had errors of −22 to +28% (9 values) in AlN and its alloys."], "members": [{"member": "B", "r²SCAN+rVV10": 12.18, "r²SCAN": 11.5, "PBEsol": 14.79, "LDA": 15.41}, {"member": "Y", "r²SCAN+rVV10": 17.49, "r²SCAN": 16.56, "PBEsol": 21.83, "LDA": 22.37}, {"member": "La", "r²SCAN+rVV10": 10.56, "r²SCAN": 10.11, "PBEsol": 12.61, "LDA": 12.69}, {"member": "Ga", "r²SCAN+rVV10": 10.79, "r²SCAN": 10.14, "PBEsol": 12.33, "LDA": 12.97}], "agreement": {"margin": 0.05, "all methods": {"on_each_member's_sign": {"agree": 4, "disagree": 0}, "on_each_pair's_order": {"agree": 5, "disagree": 1}}, "r²SCAN against r²SCAN+rVV10": {"on_each_member's_sign": {"agree": 4, "disagree": 0}, "on_each_pair's_order": {"agree": 5, "disagree": 0, "too_close_to_tell": 1}, "mean_difference": -0.677, "mean_absolute_difference_as_percent_of_the_mean_size": 5.3, "mean_absolute_difference_in_changes_between_members_as_percent_of_their_mean_size": 6.6}, "PBEsol against r²SCAN+rVV10": {"on_each_member's_sign": {"agree": 4, "disagree": 0}, "on_each_pair's_order": {"agree": 5, "disagree": 1}, "mean_difference": 2.63, "mean_absolute_difference_as_percent_of_the_mean_size": 20.7, "mean_absolute_difference_in_changes_between_members_as_percent_of_their_mean_size": 40.4}, "LDA against r²SCAN+rVV10": {"on_each_member's_sign": {"agree": 4, "disagree": 0}, "on_each_pair's_order": {"agree": 6, "disagree": 0}, "mean_difference": 3.11, "mean_absolute_difference_as_percent_of_the_mean_size": 24.3, "mean_absolute_difference_in_changes_between_members_as_percent_of_their_mean_size": 41.9}}}, {"quantity": "the wurtzite phase's thickness coupling kt², in %", "methods_and_checks": ["DFT, for one domain at 0 K, from structures that the learned potential PET-MAD proposed. Each functional has its own relaxations. Against measurements, the coupling of stress-free cells in r²SCAN+rVV10 had errors of −4 to +94% (7 values) in AlN and its alloys."], "members": [{"member": "B", "r²SCAN+rVV10": 17.2, "r²SCAN": 15.7, "PBEsol": 20.1, "LDA": 22.1}, {"member": "Y", "r²SCAN+rVV10": 26.9, "r²SCAN": 25.2, "PBEsol": 31.4, "LDA": 33.2}, {"member": "La", "r²SCAN+rVV10": 13.0, "r²SCAN": 12.0, "PBEsol": 15.3, "LDA": 16.2}, {"member": "Ga", "r²SCAN+rVV10": 17.9, "r²SCAN": 16.4, "PBEsol": 19.6, "LDA": 21.7}], "agreement": {"margin": 0.15, "all methods": {"on_each_member's_sign": {"agree": 4, "disagree": 0}, "on_each_pair's_order": {"agree": 5, "disagree": 1}}, "r²SCAN against r²SCAN+rVV10": {"on_each_member's_sign": {"agree": 4, "disagree": 0}, "on_each_pair's_order": {"agree": 6, "disagree": 0}, "mean_difference": -1.42, "mean_absolute_difference_as_percent_of_the_mean_size": 7.6, "mean_absolute_difference_in_changes_between_members_as_percent_of_their_mean_size": 5.0}, "PBEsol against r²SCAN+rVV10": {"on_each_member's_sign": {"agree": 4, "disagree": 0}, "on_each_pair's_order": {"agree": 5, "disagree": 1}, "mean_difference": 2.85, "mean_absolute_difference_as_percent_of_the_mean_size": 15.2, "mean_absolute_difference_in_changes_between_members_as_percent_of_their_mean_size": 21.2}, "LDA against r²SCAN+rVV10": {"on_each_member's_sign": {"agree": 4, "disagree": 0}, "on_each_pair's_order": {"agree": 5, "disagree": 1}, "mean_difference": 4.55, "mean_absolute_difference_as_percent_of_the_mean_size": 24.3, "mean_absolute_difference_in_changes_between_members_as_percent_of_their_mean_size": 24.5}}}, {"quantity": "the wurtzite phase's C33, in GPa", "methods_and_checks": ["DFT, for one domain at 0 K, from structures that the learned potential PET-MAD proposed. Each functional has its own relaxations. Against measurements, the stiffness of stress-free cells in r²SCAN+rVV10 had errors of −16 to +14% (19 values) in AlN and its alloys."], "members": [{"member": "B", "r²SCAN+rVV10": 205.0, "r²SCAN": 207.0, "PBEsol": 183.0, "LDA": 187.0}, {"member": "Y", "r²SCAN+rVV10": 168.0, "r²SCAN": 170.0, "PBEsol": 147.0, "LDA": 151.0}, {"member": "La", "r²SCAN+rVV10": 198.0, "r²SCAN": 200.0, "PBEsol": 179.0, "LDA": 186.0}, {"member": "Ga", "r²SCAN+rVV10": 217.0, "r²SCAN": 220.0, "PBEsol": 197.0, "LDA": 200.0}], "agreement": {"margin": 1.5, "all methods": {"on_each_member's_sign": {"agree": 4, "disagree": 0}, "on_each_pair's_order": {"agree": 5, "disagree": 0, "too_close_to_tell": 1}}, "r²SCAN against r²SCAN+rVV10": {"on_each_member's_sign": {"agree": 4, "disagree": 0}, "on_each_pair's_order": {"agree": 6, "disagree": 0}, "mean_difference": 2.25, "mean_absolute_difference_as_percent_of_the_mean_size": 1.1, "mean_absolute_difference_in_changes_between_members_as_percent_of_their_mean_size": 1.9}, "PBEsol against r²SCAN+rVV10": {"on_each_member's_sign": {"agree": 4, "disagree": 0}, "on_each_pair's_order": {"agree": 6, "disagree": 0}, "mean_difference": -20.5, "mean_absolute_difference_as_percent_of_the_mean_size": 10.4, "mean_absolute_difference_in_changes_between_members_as_percent_of_their_mean_size": 6.5}, "LDA against r²SCAN+rVV10": {"on_each_member's_sign": {"agree": 4, "disagree": 0}, "on_each_pair's_order": {"agree": 5, "disagree": 0, "too_close_to_tell": 1}, "mean_difference": -16.0, "mean_absolute_difference_as_percent_of_the_mean_size": 8.1, "mean_absolute_difference_in_changes_between_members_as_percent_of_their_mean_size": 11.7}}}]}